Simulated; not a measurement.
{"series": "A molecule parts over two of the surface's atoms (the etchant: HF; the surface: amorphous HfO₂ with 6.7 F per nm²; the site: 1; the cation's halogens: F₅; the atoms to which its halves are drawn: Hf and O)", "what_changes": "the proton's relay", "about": "These values are gathered from the members' own records, and the series may have further members that aren't given here. A pair of members is compared in the methods that have both. The methods disagree on it if two put it in opposite orders, each by more than any stated margin, and it's otherwise too close to tell if one is within that margin. Signs are counted likewise. A percentage is null where the mean size is within the margin. Agreement between methods doesn't show that they're right.", "quantities": [{"quantity": "the barrier from the lowest earlier minimum on the surface to the saddle, in eV", "methods_and_checks": ["Plane-wave PAW DFT on slabs in the DFT code, with no zero-point terms. A learned potential proposed the structures, r²SCAN+rVV10 converged them, and any other method is a single point on those. This sort of step hasn't been checked against measurements. Where 17 saddles from the same search were set against experiments, mostly for small molecules on silicon and metals, r²SCAN+rVV10's energy from the gas was off by 0.38 eV on average (70% of their mean size), and too low in 16. RPBE has no dispersion term, so can put a state that dispersion binds, as it does a large adsorbed molecule, far too high. The methods' agreement is therefore also counted without it."], "members": [{"member": "HF", "note": "Its own record lists a doubt. It counts from the gas bound at another site. It counts from an adsorbed form off the path, and 0.55 eV of it in r²SCAN+rVV10 is only the rise from there to the path's start.", "r²SCAN+rVV10": 0.82, "HSE06-D3(BJ)": 0.74, "rev-vdW-DF2": 0.73, "RPBE": 0.52, "ωB97M-V": 0.77}, {"member": "H₂O", "note": "Its own record lists a doubt. Its saddle is very loose, or another motion's.", "r²SCAN+rVV10": 0.86, "HSE06-D3(BJ)": 0.9, "rev-vdW-DF2": 0.8, "RPBE": 0.79, "ωB97M-V": 0.8}, {"member": "none", "note": "Its own record lists a doubt. It counts from an adsorbed form off the path, and 0.77 eV of it in r²SCAN+rVV10 is only the rise from there to the path's start. ", "r²SCAN+rVV10": 0.82, "HSE06-D3(BJ)": 0.94, "rev-vdW-DF2": 0.8, "RPBE": 0.9, "ωB97M-V": 0.79}], "agreement": {"margin": 0.03, "all methods but RPBE": {"on_each_member's_sign": {"agree": 3, "disagree": 0}, "on_each_pair's_order": {"agree": 0, "disagree": 1, "too_close_to_tell": 2}}, "all methods": {"on_each_member's_sign": {"agree": 3, "disagree": 0}, "on_each_pair's_order": {"agree": 0, "disagree": 1, "too_close_to_tell": 2}}, "HSE06-D3(BJ) against r²SCAN+rVV10": {"on_each_member's_sign": {"agree": 3, "disagree": 0}, "on_each_pair's_order": {"agree": 1, "disagree": 1, "too_close_to_tell": 1}, "mean_difference": 0.0267, "mean_absolute_difference_as_percent_of_the_mean_size": 9.6, "mean_absolute_difference_in_changes_between_members_as_percent_of_their_mean_size": null}, "rev-vdW-DF2 against r²SCAN+rVV10": {"on_each_member's_sign": {"agree": 3, "disagree": 0}, "on_each_pair's_order": {"agree": 1, "disagree": 0, "too_close_to_tell": 2}, "mean_difference": -0.0567, "mean_absolute_difference_as_percent_of_the_mean_size": 6.8, "mean_absolute_difference_in_changes_between_members_as_percent_of_their_mean_size": null}, "ωB97M-V against r²SCAN+rVV10": {"on_each_member's_sign": {"agree": 3, "disagree": 0}, "on_each_pair's_order": {"agree": 0, "disagree": 0, "too_close_to_tell": 3}, "mean_difference": -0.0467, "mean_absolute_difference_as_percent_of_the_mean_size": 5.6, "mean_absolute_difference_in_changes_between_members_as_percent_of_their_mean_size": null}, "RPBE against r²SCAN+rVV10": {"on_each_member's_sign": {"agree": 3, "disagree": 0}, "on_each_pair's_order": {"agree": 1, "disagree": 1, "too_close_to_tell": 1}, "mean_difference": -0.0967, "mean_absolute_difference_as_percent_of_the_mean_size": 18.0, "mean_absolute_difference_in_changes_between_members_as_percent_of_their_mean_size": null}}}, {"quantity": "the largest rise on the whole way from the reactants to the products, any desorption included, in eV", "methods_and_checks": ["Plane-wave PAW DFT on slabs in the DFT code, with no zero-point terms. A learned potential proposed the structures, r²SCAN+rVV10 converged them, and any other method is a single point on those. This sort of step hasn't been checked against measurements. Where 17 saddles from the same search were set against experiments, mostly for small molecules on silicon and metals, r²SCAN+rVV10's energy from the gas was off by 0.38 eV on average (70% of their mean size), and too low in 16. RPBE has no dispersion term, so can put a state that dispersion binds, as it does a large adsorbed molecule, far too high. The methods' agreement is therefore also counted without it."], "members": [{"member": "HF", "note": "Its own record lists a doubt. It counts from the gas bound at another site. It counts from an adsorbed form off the path, and 0.55 eV of it in r²SCAN+rVV10 is only the rise from there to the path's start. It includes the relay's own desorption. In r²SCAN+rVV10 its surface after the step lies 0.49 eV above the lowest product found, so a better way to the gas may need up to that much less.", "r²SCAN+rVV10": 1.25, "HSE06-D3(BJ)": 1.14, "rev-vdW-DF2": 1.05, "RPBE": 0.59, "ωB97M-V": 1.04}, {"member": "H₂O", "note": "Its own record lists a doubt. It includes the relay's own desorption. In r²SCAN+rVV10 its surface after the step lies 0.49 eV above the lowest product found, so a better way to the gas may need up to that much less.", "r²SCAN+rVV10": 1.46, "HSE06-D3(BJ)": 1.43, "rev-vdW-DF2": 1.29, "RPBE": 0.81, "ωB97M-V": 1.32}, {"member": "none", "note": "Its own record lists a doubt. It counts from an adsorbed form off the path, and 0.77 eV of it in r²SCAN+rVV10 is only the rise from there to the path's start. ", "r²SCAN+rVV10": 0.82, "HSE06-D3(BJ)": 0.94, "rev-vdW-DF2": 0.8, "RPBE": 0.9, "ωB97M-V": 0.79}], "agreement": {"margin": 0.03, "all methods but RPBE": {"on_each_member's_sign": {"agree": 3, "disagree": 0}, "on_each_pair's_order": {"agree": 3, "disagree": 0}}, "all methods": {"on_each_member's_sign": {"agree": 3, "disagree": 0}, "on_each_pair's_order": {"agree": 1, "disagree": 2}}, "HSE06-D3(BJ) against r²SCAN+rVV10": {"on_each_member's_sign": {"agree": 3, "disagree": 0}, "on_each_pair's_order": {"agree": 3, "disagree": 0}, "mean_difference": -0.00667, "mean_absolute_difference_as_percent_of_the_mean_size": 7.4, "mean_absolute_difference_in_changes_between_members_as_percent_of_their_mean_size": 35.9}, "rev-vdW-DF2 against r²SCAN+rVV10": {"on_each_member's_sign": {"agree": 3, "disagree": 0}, "on_each_pair's_order": {"agree": 3, "disagree": 0}, "mean_difference": -0.13, "mean_absolute_difference_as_percent_of_the_mean_size": 11.0, "mean_absolute_difference_in_changes_between_members_as_percent_of_their_mean_size": 28.1}, "ωB97M-V against r²SCAN+rVV10": {"on_each_member's_sign": {"agree": 3, "disagree": 0}, "on_each_pair's_order": {"agree": 3, "disagree": 0}, "mean_difference": -0.127, "mean_absolute_difference_as_percent_of_the_mean_size": 10.8, "mean_absolute_difference_in_changes_between_members_as_percent_of_their_mean_size": 28.1}, "RPBE against r²SCAN+rVV10": {"on_each_member's_sign": {"agree": 3, "disagree": 0}, "on_each_pair's_order": {"agree": 1, "disagree": 2}, "mean_difference": -0.41, "mean_absolute_difference_as_percent_of_the_mean_size": 39.4, "mean_absolute_difference_in_changes_between_members_as_percent_of_their_mean_size": 115.6}}}, {"quantity": "the saddle's energy from the gas, in eV", "methods_and_checks": ["Plane-wave PAW DFT on slabs in the DFT code, with no zero-point terms. A learned potential proposed the structures, r²SCAN+rVV10 converged them, and any other method is a single point on those. This sort of step hasn't been checked against measurements. Where 17 saddles from the same search were set against experiments, mostly for small molecules on silicon and metals, r²SCAN+rVV10's energy from the gas was off by 0.38 eV on average (70% of their mean size), and too low in 16. RPBE has no dispersion term, so can put a state that dispersion binds, as it does a large adsorbed molecule, far too high. The methods' agreement is therefore also counted without it."], "members": [{"member": "HF", "note": "Its own record lists a doubt.", "r²SCAN+rVV10": -1.01, "HSE06-D3(BJ)": -0.81, "rev-vdW-DF2": -0.75, "RPBE": -0.09, "ωB97M-V": -0.84}, {"member": "H₂O", "note": "Its own record lists a doubt. Its saddle is very loose, or another motion's.", "r²SCAN+rVV10": -1.19, "HSE06-D3(BJ)": -0.94, "rev-vdW-DF2": -0.93, "RPBE": -0.2, "ωB97M-V": -1.1}, {"member": "none", "note": "Its own record lists a doubt. ", "r²SCAN+rVV10": -0.33, "HSE06-D3(BJ)": -0.12, "rev-vdW-DF2": -0.18, "RPBE": 0.26, "ωB97M-V": -0.23}], "agreement": {"margin": 0.03, "all methods but RPBE": {"on_each_member's_sign": {"agree": 3, "disagree": 0}, "on_each_pair's_order": {"agree": 3, "disagree": 0}}, "all methods": {"on_each_member's_sign": {"agree": 2, "disagree": 1}, "on_each_pair's_order": {"agree": 3, "disagree": 0}}, "HSE06-D3(BJ) against r²SCAN+rVV10": {"on_each_member's_sign": {"agree": 3, "disagree": 0}, "on_each_pair's_order": {"agree": 3, "disagree": 0}, "mean_difference": 0.22, "mean_absolute_difference_as_percent_of_the_mean_size": 26.1, "mean_absolute_difference_in_changes_between_members_as_percent_of_their_mean_size": 5.8}, "rev-vdW-DF2 against r²SCAN+rVV10": {"on_each_member's_sign": {"agree": 3, "disagree": 0}, "on_each_pair's_order": {"agree": 3, "disagree": 0}, "mean_difference": 0.223, "mean_absolute_difference_as_percent_of_the_mean_size": 26.5, "mean_absolute_difference_in_changes_between_members_as_percent_of_their_mean_size": 12.8}, "ωB97M-V against r²SCAN+rVV10": {"on_each_member's_sign": {"agree": 3, "disagree": 0}, "on_each_pair's_order": {"agree": 3, "disagree": 0}, "mean_difference": 0.12, "mean_absolute_difference_as_percent_of_the_mean_size": 14.2, "mean_absolute_difference_in_changes_between_members_as_percent_of_their_mean_size": 9.3}, "RPBE against r²SCAN+rVV10": {"on_each_member's_sign": {"agree": 2, "disagree": 1}, "on_each_pair's_order": {"agree": 3, "disagree": 0}, "mean_difference": 0.833, "mean_absolute_difference_as_percent_of_the_mean_size": 98.8, "mean_absolute_difference_in_changes_between_members_as_percent_of_their_mean_size": 46.5}}}, {"quantity": "the adsorption energy, in eV", "methods_and_checks": ["Plane-wave PAW DFT on slabs in the DFT code, with no zero-point terms. A learned potential proposed the structures, r²SCAN+rVV10 converged them, and any other method is a single point on those. This sort of step hasn't been checked against measurements. Where 17 saddles from the same search were set against experiments, mostly for small molecules on silicon and metals, r²SCAN+rVV10's energy from the gas was off by 0.38 eV on average (70% of their mean size), and too low in 16. RPBE has no dispersion term, so can put a state that dispersion binds, as it does a large adsorbed molecule, far too high. The methods' agreement is therefore also counted without it."], "members": [{"member": "HF", "note": "Its own record lists a doubt.", "r²SCAN+rVV10": -1.83, "HSE06-D3(BJ)": -1.55, "rev-vdW-DF2": -1.48, "RPBE": -0.61, "ωB97M-V": -1.61}, {"member": "H₂O", "note": "Its own record lists a doubt.", "r²SCAN+rVV10": -2.04, "HSE06-D3(BJ)": -1.84, "rev-vdW-DF2": -1.73, "RPBE": -0.98, "ωB97M-V": -1.9}, {"member": "none", "note": "Its own record lists a doubt.", "r²SCAN+rVV10": -1.16, "HSE06-D3(BJ)": -1.06, "rev-vdW-DF2": -0.98, "RPBE": -0.64, "ωB97M-V": -1.03}], "agreement": {"margin": 0.03, "all methods but RPBE": {"on_each_member's_sign": {"agree": 3, "disagree": 0}, "on_each_pair's_order": {"agree": 3, "disagree": 0}}, "all methods": {"on_each_member's_sign": {"agree": 3, "disagree": 0}, "on_each_pair's_order": {"agree": 2, "disagree": 0, "too_close_to_tell": 1}}, "HSE06-D3(BJ) against r²SCAN+rVV10": {"on_each_member's_sign": {"agree": 3, "disagree": 0}, "on_each_pair's_order": {"agree": 3, "disagree": 0}, "mean_difference": 0.193, "mean_absolute_difference_as_percent_of_the_mean_size": 11.5, "mean_absolute_difference_in_changes_between_members_as_percent_of_their_mean_size": 20.5}, "rev-vdW-DF2 against r²SCAN+rVV10": {"on_each_member's_sign": {"agree": 3, "disagree": 0}, "on_each_pair's_order": {"agree": 3, "disagree": 0}, "mean_difference": 0.28, "mean_absolute_difference_as_percent_of_the_mean_size": 16.7, "mean_absolute_difference_in_changes_between_members_as_percent_of_their_mean_size": 19.3}, "ωB97M-V against r²SCAN+rVV10": {"on_each_member's_sign": {"agree": 3, "disagree": 0}, "on_each_pair's_order": {"agree": 3, "disagree": 0}, "mean_difference": 0.163, "mean_absolute_difference_as_percent_of_the_mean_size": 9.7, "mean_absolute_difference_in_changes_between_members_as_percent_of_their_mean_size": 10.2}, "RPBE against r²SCAN+rVV10": {"on_each_member's_sign": {"agree": 3, "disagree": 0}, "on_each_pair's_order": {"agree": 2, "disagree": 0, "too_close_to_tell": 1}, "mean_difference": 0.933, "mean_absolute_difference_as_percent_of_the_mean_size": 55.7, "mean_absolute_difference_in_changes_between_members_as_percent_of_their_mean_size": 79.5}}}, {"quantity": "the reaction energy, in eV", "methods_and_checks": ["Plane-wave PAW DFT on slabs in the DFT code, with no zero-point terms. A learned potential proposed the structures, r²SCAN+rVV10 converged them, and any other method is a single point on those. This sort of step hasn't been checked against measurements. Where 17 saddles from the same search were set against experiments, mostly for small molecules on silicon and metals, r²SCAN+rVV10's energy from the gas was off by 0.38 eV on average (70% of their mean size), and too low in 16. RPBE has no dispersion term, so can put a state that dispersion binds, as it does a large adsorbed molecule, far too high. The methods' agreement is therefore also counted without it. A relay comes back unchanged, so it can't change this energy. Any differences here only show which forms of the surface and the product each case's search found."], "members": [{"member": "HF", "note": "Its own record lists a doubt. It's to the lowest product found, which is at another bond or site than the path. The path's own is -0.58 eV in r²SCAN+rVV10. The lowest product also has Hf74–F95 parted, which its energy includes. ", "r²SCAN+rVV10": -1.07, "HSE06-D3(BJ)": -0.93, "rev-vdW-DF2": -0.8, "RPBE": -0.28, "ωB97M-V": -1.03}, {"member": "H₂O", "note": "Its own record lists a doubt. It's to the lowest product found, which is at another bond or site than the path. The path's own is -0.58 eV in r²SCAN+rVV10. The lowest product also has Hf74–F95 parted, which its energy includes. ", "r²SCAN+rVV10": -1.07, "HSE06-D3(BJ)": -0.93, "rev-vdW-DF2": -0.8, "RPBE": -0.28, "ωB97M-V": -1.03}, {"member": "none", "note": "Its own record lists a doubt. Its path ends as *HfF₅–F + H (on 1 O). It's to the lowest product found, which is at another bond or site than the path. The path's own is -0.58 eV in r²SCAN+rVV10. The lowest product also has Hf74–F95 parted, which its energy includes. The lowest product found is another form of *HfF₅–F + H (on 1 O). ", "r²SCAN+rVV10": -1.07, "HSE06-D3(BJ)": -0.93, "rev-vdW-DF2": -0.8, "RPBE": -0.28, "ωB97M-V": -1.03}], "agreement": {"margin": 0.03, "all methods but RPBE": {"on_each_member's_sign": {"agree": 3, "disagree": 0}, "on_each_pair's_order": {"agree": 0, "disagree": 0, "too_close_to_tell": 3}}, "all methods": {"on_each_member's_sign": {"agree": 3, "disagree": 0}, "on_each_pair's_order": {"agree": 0, "disagree": 0, "too_close_to_tell": 3}}, "HSE06-D3(BJ) against r²SCAN+rVV10": {"on_each_member's_sign": {"agree": 3, "disagree": 0}, "on_each_pair's_order": {"agree": 0, "disagree": 0, "too_close_to_tell": 3}, "mean_difference": 0.14, "mean_absolute_difference_as_percent_of_the_mean_size": 13.1, "mean_absolute_difference_in_changes_between_members_as_percent_of_their_mean_size": null}, "rev-vdW-DF2 against r²SCAN+rVV10": {"on_each_member's_sign": {"agree": 3, "disagree": 0}, "on_each_pair's_order": {"agree": 0, "disagree": 0, "too_close_to_tell": 3}, "mean_difference": 0.27, "mean_absolute_difference_as_percent_of_the_mean_size": 25.2, "mean_absolute_difference_in_changes_between_members_as_percent_of_their_mean_size": null}, "ωB97M-V against r²SCAN+rVV10": {"on_each_member's_sign": {"agree": 3, "disagree": 0}, "on_each_pair's_order": {"agree": 0, "disagree": 0, "too_close_to_tell": 3}, "mean_difference": 0.04, "mean_absolute_difference_as_percent_of_the_mean_size": 3.7, "mean_absolute_difference_in_changes_between_members_as_percent_of_their_mean_size": null}, "RPBE against r²SCAN+rVV10": {"on_each_member's_sign": {"agree": 3, "disagree": 0}, "on_each_pair's_order": {"agree": 0, "disagree": 0, "too_close_to_tell": 3}, "mean_difference": 0.79, "mean_absolute_difference_as_percent_of_the_mean_size": 73.8, "mean_absolute_difference_in_changes_between_members_as_percent_of_their_mean_size": null}}}]}